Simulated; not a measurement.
{"formula": "Fr4CoO4", "space_group": "C2/m", "property": "magnetic ground state among collinear orders", "method": {"name": "r²SCAN+U+rVV10 (U = 2.3 eV on Co)", "program": "dft", "known_error": "On oxides and halides with a U in our tests, it told rightly whether a magnet has a net moment or is an antiferromagnet in 158 of 184, missed measured ordered moments by 0.3 μB on average, and gave an order to 10 of 11 that really have none."}, "notes": ["The moments are spins alone, and a site's is that within a sphere whose radius is about 0.4 of its atom's shortest bond.", "The values with spin–orbit coupling rest on a further run, with no atom moved and the spins started along c. All the others leave it out.", "Nearly all the compounds of Fr from which the hull is built are copies of like elements' compounds, so a missing competing phase is likelier than usual.", "In our tests on oxides, the gap in r²SCAN with a U missed measured ones by 0.5 eV on average, and was about as often too wide as too narrow."], "caution": "Some of these results are doubtful; see the notes after them.", "values": {"magnetic_order": "antiferromagnetic", "kind_of_order_is_decided_in_this_method": true, "net_moment_μB_per_formula_unit": 0.0, "site_moments_μB": {"Co": [2.16, -2.16], "O": [0.14, -0.14]}, "with_spin_orbit": {"sizes_of_spin_moments_μB": {"Co": 2.15}}, "without_it_on_the_same_k_points": {"sizes_of_spin_moments_μB": {"Co": 2.16}}, "list_of_orders": [{"order": "the ground state's order (spins opposed in all of the Co–Co pairs at 6.23 Å and none at 6.69 Å)", "energy_meV_per_magnetic_atom": -3.2}, {"order": "spins opposed in all of the Co–Co pairs at 6.23 Å and all at 6.69 Å", "energy_meV_per_magnetic_atom": -2.7}, {"order": "spins opposed in half of the Co–Co pairs at 6.23 Å and none at 6.69 Å", "energy_meV_per_magnetic_atom": -1.8}, {"order": "spins opposed in half of the Co–Co pairs at 6.23 Å and all at 6.69 Å", "energy_meV_per_magnetic_atom": -1.4}, {"order": "parallel spins", "energy_meV_per_magnetic_atom": 0}]}, "structure": {"cell": {"a": 10.523, "b": 6.659, "c": 6.693, "beta": 110.34}, "sites": [["Fr", "4i", 0.1907, 0, 0.5874], ["Fr", "4i", 0.3911, 0, 0.1697], ["Co", "2a", 0, 0, 0], ["O", "8j", 0.1057, 0.1915, 0.1675]], "relaxed_in": "r²SCAN+U+rVV10 (U = 2.3 eV on Co)", "starting_structure": "a guess, made by putting other elements into another crystal's structure, with its cell estimated from like compounds, by learned potentials and a fit to DFT's volumes"}, "ground_state": {"method": "r²SCAN+U+rVV10", "program": "dft", "energy_above_hull_meV_per_atom": 74}, "notes_on_the_results": {"notes": ["By their coarse meshes of k-points, the list's energies can be several meV off.", "Spins are opposed in all of the Co–Co pairs at 6.23 Å and in none at 6.66 Å. The spins form alternating (100) layers, 4.9 Å apart. With its spins parallel, the net moment is 3.00 μB per formula unit, which counts the spin outside the spheres too.", "This is the lowest state found from seven collinear starts. The list's distances and energies, per Co, are from rougher runs with fewer k-points, on the structure relaxed from parallel spins. With the full k-points, and relaxed only where that promised a gain, this state lies 3.2 meV per Co below parallel spins. Relaxing this order promised next to no gain, so its structure is the one to which the parallel start relaxed. The list leaves out further states, from +0.3 up.", "The electrons with a U may settle in several states, and this is the lowest that a search found in this cell."]}}